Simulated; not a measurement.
{"formula": "Nb3O7F", "space_group": "Cm", "property": "piezoelectric response", "method": {"name": "r²SCAN, from the Berry phases and stresses of strained cells, the Born charges and the vibrations at Γ, at 0 K", "program": "dft", "known_error": "In our tests of r²SCAN on three crystals like wurtzite, d₃₃ was 2 to 20% from the measured one, and a soft crystal's coefficients, or those whose electrons' and atoms' parts largely cancel, can be much further off."}, "notes": ["The coefficients are the independent ones of one domain, in Voigt's notation, with x along a and y in the plane of a and b. e is for a held strain, and d for a free crystal. Both change sign in the inverted crystal.", "The remaining notes are on the crystal's structure and ground state.", "The gap in r²SCAN is typically 20 to 30% too narrow, by our tests."], "values": {"largest_longitudinal_e_C_per_m2": 1.82, "largest_longitudinal_d_pC_per_N": 7.3, "largest_shear_d_pC_per_N": 6.8, "size_of_hydrostatic_d_pC_per_N": 4.7, "largest_longitudinal_g_mV_m_per_N": 47.4, "largest_thickness_coupling_k2_percent": 7.9, "largest_shear_thickness_coupling_k2_percent": 3.1, "largest_clamped_film_e31f_C_per_m2": 0.72, "largest_harvesting_figure_GPa": 3.4, "e_C_per_m2": {"e11": 0.02, "e12": -0.03, "e13": 0.01, "e15": 0.05, "e24": 0.04, "e26": 0.06, "e31": -0.17, "e32": -0.23, "e33": 1.82, "e35": 0.0}, "d_pC_per_N": {"d11": 0.1, "d12": -0.1, "d13": 0.1, "d15": 0.8, "d24": 0.7, "d26": 0.5, "d31": -1.0, "d32": -1.6, "d33": 7.3, "d35": 0.3}, "elastic_constants_GPa": {"C11": 400, "C12": 159, "C13": 68.1, "C22": 384, "C23": 74.3, "C33": 274, "C44": 58.7, "C55": 59.0, "C66": 108, "C15": -1.8, "C25": 2.5, "C35": -1.2, "C46": -0.9}}, "structure": {"cell": {"a": 10.667, "b": 6.418, "c": 3.943, "beta": 90.16}, "sites": [["Nb", "2a", 0, 0, 0], ["Nb", "2a", 0.3019, 0, 0.1137], ["Nb", "2a", 0.6045, 0, 0.0911], ["O", "2a", 0.302, 0, 0.5639], ["O", "2a", 0.6134, 0, 0.5434], ["O", "2a", 0.9913, 0, 0.5493], ["O", "4b", 0.1569, 0.192, 0.0439], ["O", "4b", 0.4475, 0.1922, 0.0556], ["F", "2a", 0.8024, 0, 0.0476]], "relaxed_in": "r²SCAN", "starting_structure": "a guess, made by putting other elements into another crystal's structure, and relaxing or resizing it with learned potentials"}, "ground_state": {"method": "r²SCAN", "program": "dft", "energy_above_hull_meV_per_atom": 1, "magnetic_order": "none"}, "notes_on_the_results": {"notes": ["The longitudinal e is largest in size along c, at +1.82 C/m². Of that, −0.02 comes from the electrons with the atoms held, and +1.84 from the atoms' shifts, to which the vibration at 645 cm⁻¹ (91% O, by kinetic energy) gives +1.19.", "A plate's most nearly longitudinal thickness vibration has a coupling k² of up to 7.9%, with the plate's normal along c. Along it, the static permittivity with the cell held is 15.9, and the stiffness against stretching is 274 GPa. A shear thickness vibration's k² is up to 3.1%, with the normal along (x, y, z) = (−0.16, 0.63, 0.76). Its motion is along (x, y, z) = (0.15, −0.69, 0.71), with an e of 0.84 C/m² in size and a stiffness at zero field of 124 GPa. The static permittivity along that normal is 19.8.", "In a film that its substrate holds in the plane, the transverse coefficient e₃₁,f, which is the charge on its faces for a stretch in the plane, is up to 0.72 C/m² in size, with the film's normal along c. With that normal, e₃₁,f is −0.72 C/m² for a stretch along (x, y, z) = (0.00, 1.00, 0.00), against −0.62 for one across that. Of the −0.72, +0.02 comes from the electrons with the atoms held, and −0.74 from the atoms' shifts. The harvesting figure e₃₁,f²/ε is up to 3.4 GPa, with the normal along c, where the film's relative permittivity is 17.3.", "In size, the largest longitudinal d is 7.3 pC/N, along c. The largest voltage coefficient g of a plate with electrodes on its faces, which is d over the free crystal's permittivity, both along its normal, is 47.4 mV m/N, along c. The largest shear coefficient of any cut is 6.8 pC/N in size, with the field along (x, y, z) = (−0.13, 0.57, 0.81), and the shear in a plane that contains the field. The hydrostatic coefficient, which is the polarisation that an equal pressure on all sides gives, is 4.7 pC/N in size."]}, "run_times": {"this_property": ["r²SCAN DFPT Γ-point phonons, permittivity and Born charges with their ground state (11 atoms, 72 k-points, further k-points of its own for the field's response): 27 s on 16 vCPUs (AMD EPYC).", "r²SCAN single point with Berry-phase polarisation, 9 runs (11 atoms, 112 k-points): 11 to 16 s each on 4 vCPUs (AMD EPYC), summing to 2.0 min.", "Together these used 15 vCPU-minutes."]}}